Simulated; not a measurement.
{"formula": "FeSbO2F2", "space_group": "C2/c", "property": "vacancy", "of": {"defect": "Fe vacancy", "charge": 0}, "method": {"name": "r²SCAN+U (U = 2.5 eV on Fe) supercell, relaxed in a fixed cell", "program": "dft", "known_error": ""}, "notes": ["It is in an antiferromagnetic supercell of 96 atoms that repeats every 11.0 Å.", "With a U, the energy of elemental Fe has a shift that is fitted to measured formation enthalpies.", "In the compound the chemical potential of Fe is at most its element's, and wherever it is lower, the vacancy costs less by as much.", "Only the neutral defect was calculated, though in a crystal with a gap a charged one may cost less.", "The values leave out spin–orbit coupling.", "The remaining notes are on the crystal's structure and ground state.", "In our tests on oxides, the gap in r²SCAN with a U missed measured ones by 0.5 eV on average, and was about as often too wide as too narrow.", "r²SCAN+U can choose the wrong magnetic order, or give one to a crystal that really has none."], "values": {"formation_energy_with_its_atom_put_in_its_element_eV": 6.21, "element_as": "Fe's fitted energy", "change_of_net_moment_muB": 4.0}, "structure": {"cell": {"a": 11.918, "b": 4.987, "c": 5.514, "beta": 103.85}, "sites": [["Fe", "4c", 0.25, 0.25, 0], ["Sb", "4e", 0, 0.1835, 0.25], ["O", "8f", 0.0979, 0.0886, 0.9706], ["F", "8f", 0.1975, 0.4507, 0.6809]], "relaxed_in": "r²SCAN+U (U = 2.5 eV on Fe)", "starting_structure": "a measured one from the Crystallography Open Database"}, "ground_state": {"method": "r²SCAN+U", "program": "dft", "energy_above_hull_meV_per_atom": 0, "magnetic_order": "antiferromagnetic"}, "notes_on_the_results": {"notes": ["Relaxing moves the nearest atoms: 2 O by 0.08 to 0.19 Å outwards; 4 F by 0.27 to 1.67 Å outwards. That counts only the distance from the site, and the whole move is up to 2.38 Å. The distances that shorten by 0.4 Å or more, to under 3.6 Å, are 1 F–Sb from 3.07 to 1.88 Å, 1 F–Sb from 3.07 to 2.50 Å, 1 F–Sb from 4.55 to 3.24 Å, 1 F–Fe from 5.28 to 3.40 Å, 1 F–Sb from 4.02 to 3.54 Å, 1 F–O from 3.87 to 2.75 Å and 5 more, which may include new bonds.", "The crystal's gap in r²SCAN+U is 1.59 eV, and the vacancy leaves 1.0 empty states in it, about 0.4 eV above the valence band.", "If Fe's charge in the crystal is +3, as was assumed, its vacancy leaves three holes. A U can hold them on single atoms, so relaxations were started with them on chosen atoms, and with none chosen. In the lowest, no single atom with a U takes up much of them. Every start ended in that state. No start put a lone hole on a single anion. Other placements may be lower.", "A learned potential (PET-OMat) gave DFT its first guess. It also pushed the atoms around this vacancy to look for other minima, and the lowest that it reached in that way led DFT to the form that counts. Such a search can miss a still lower one. Four further starting structures for DFT had a new bond between two of the vacancy's anions, or one anion moved into the empty site. Those gave no clearly lower form. Also relaxed: the same site from its first guess, 1.09 eV higher (its largest move is F's 0.63 Å and its shortest new contact is F–Sb at 2.51 Å)."]}, "run_times": {"this_property": ["The learned potential PET-OMat, relaxations of a supercell with a vacancy (95 atoms, 1 defect position): 2.4 min on 16 vCPUs (AMD EPYC).", "r²SCAN+U relaxation in a fixed cell, 21 runs (6 k-points, spin-polarised): from 2.0 min (95 atoms, 7 steps) to 12 min (95 atoms, 29 steps) on 16 vCPUs, summing to 2.0 h.", "r²SCAN+U single point (24 atoms, 24 k-points, spin-polarised): 29 s on 4 vCPUs (Intel Xeon).", "r²SCAN+U single point, 2 runs (spin-polarised): 12 s (24 atoms, 72 k-points) and 3.8 min (95 atoms, 18 k-points) on 16 vCPUs (Intel Xeon).", "Together these used 34 vCPU-hours.", "Its runs, timed or not, include those on the perfect crystal, but not any shared ones behind its element's energy."]}}